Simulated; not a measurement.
{"formula": "CeGdCu2O2Se2", "space_group": "P4mm", "property": "electric field gradients and quadrupole couplings", "method": {"name": "r²SCAN", "program": "dft", "known_error": "In our tests on 74 crystals, none a known magnet or with a U, 83 quadrupole couplings lay typically 10% from the measured ones, but small ones can be far off, and in four salts with nearly degenerate d orbitals Fe's Mössbauer splittings were mostly 1.6 to 3 times too large."}, "notes": ["The gradients are for atoms at rest. Vzz is the tensor's principal value of largest size. A coupling is the size of eQVzz/h, for the isotope's tabulated quadrupole moment Q (Stone, IAEA, INDC(NDS)-0833, 2021). A site's number counts its element's sites in the structure's order.", "Spin–orbit coupling is left out, which can move the gradients at and beside Ce and Gd. In our tests it moved some heavy elements' by next to nothing, and Bi's in Bi₂Se₃ by over half.", "The gradient at Gd is less sure than the known error says: in our tests on three metals, Gd's was 0.4 to 1.6 times the measured one.", "The remaining notes are on the crystal's structure and ground state.", "r²SCAN leaves the 4f electron of trivalent Ce at the Fermi level, which can make an insulator a metal. A partly filled 4f shell has several states in r²SCAN, and a calculation can end in one that is up to 0.1 eV per atom above the lowest. r²SCAN binds monovalent Cu in oxides too weakly against divalent Cu and the metal, by about 0.1 eV for each Cu atom in our test against measurement. So it makes Cu₂O unstable against CuO and Cu, though the real one is stable.", "Beside the open 4f shell of trivalent Ce, Eu or Yb, the gap in r²SCAN usually opens at the 4f levels, and was 4 to 8 times too narrow in our tests on five oxides.", "r²SCAN can choose the wrong magnetic order, or give one to a crystal that really has none."], "caution": "The crystal's structure or ground state is in some doubt; see the notes after the results.", "values": {"sites": {"Ce": {"Vzz_1e21_V_per_m2": null}, "Gd": {"Vzz_1e21_V_per_m2": 15.6, "asymmetry": 0.06, "isotope": "155Gd", "quadrupole_coupling_size_MHz": 478, "highest_NQR_line_MHz": 239}, "Cu": {"Vzz_1e21_V_per_m2": 0.49, "asymmetry": 0.09, "isotope": "63Cu", "quadrupole_coupling_size_MHz": 2.62, "highest_NQR_line_MHz": 1.31}, "O": {"Vzz_1e21_V_per_m2": -1.06, "asymmetry": 0.32, "isotope": "17O", "quadrupole_coupling_size_MHz": 0.654, "highest_NQR_line_MHz": 0.192}, "Se1": {"Vzz_1e21_V_per_m2": -0.33, "asymmetry": 0.13}, "Se2": {"Vzz_1e21_V_per_m2": 1.9, "asymmetry": 0.24}}}, "structure": {"cell": {"a": 3.962, "c": 8.763}, "sites": [["Ce", "1a", 0, 0, 0], ["Gd", "1b", 0.5, 0.5, 0.2715], ["Cu", "2c", 0.5, 0, 0.6347], ["O", "2c", 0.5, 0, 0.1427], ["Se", "1a", 0, 0, 0.4609], ["Se", "1b", 0.5, 0.5, 0.8093]], "relaxed_in": "r²SCAN", "starting_structure": "a calculated one from the Open Quantum Materials Database"}, "ground_state": {"method": "r²SCAN", "program": "dft", "energy_above_hull_meV_per_atom": 27, "magnetic_order": "ferrimagnetic", "kind_of_order_is_decided_in_this_method": false}, "notes_on_the_results": {"notes": ["In 10²¹ V/m², Vzz comes out as +4.99 (asymmetry 0.41) at Ce. That isn't given as a value, since the f shell may be partly filled, and this calculation can't be relied on for which of its orbitals are filled.", "Among the atoms of Cu, Vzz lies along 3 different directions.", "By Löwdin's projections, Cu's d orbitals hold 9.84 electrons, and dxy + dx²−y² − (dxz + dyz)/2 − dz² is 0.00, with z along the axis of Vzz. These counts move charge from anions to cations, so they compare only between sites with like neighbours, and to about 0.03 electron. A positive imbalance makes Vzz more positive, but uneven p orbitals, which aren't counted, often outweigh it.", "The gradients are those of the magnetic state, whose order, uneven filling of the orbitals or slight distortion can give a site a gradient or an asymmetry that the structure's symmetry forbids. Where it makes a site's atoms differ, the largest is given. Vzz runs from +0.39 to +0.49 at Cu and from −1.06 to −0.78 at O. An NQR line leaves out the hyperfine field of that order, which would split it.", "The remaining notes are on the crystal's structure and ground state.", "The magnetic order is undecided, since the lowest states are too close to rank with confidence.", "A distortion to a lower symmetry shifts atoms by up to 0.02 Å, which is averaged out in the structure that is given."]}, "run_times": {"this_property": ["r²SCAN single point with electric field gradients (16 atoms, 150 k-points, spin-polarised): 8.7 min on 16 vCPUs (Intel Xeon).", "r²SCAN single point (16 atoms, 150 k-points, spin-polarised): 4.0 min on 16 vCPUs (AMD EPYC).", "Together these used 3.4 vCPU-hours."]}}